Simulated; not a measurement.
{"what": "Modifying a surface, as before an etch: added F, on bare GaN(10-10)", "coverage": "4 F atoms in the cell, which is 4.1 per nm², or 2/3 for each (1×1) cell of the unreconstructed face", "series": "The coverage changes, through 2, 4, 6, 8, 12 and 18 in the cell.", "method": "Plane-wave PAW DFT in our DFT code, with a smooth cutoff centred on 570 eV, a Γ-centred 2×2 mesh, a dipole correction, and Gaussian smearing of 0.02 eV, extrapolated to zero. Slabs and gases were relaxed in r²SCAN+rVV10. RPBE, rev-vdW-DF2 and HSE06 are single points on the r²SCAN+rVV10 structures and lattice, and of those only rev-vdW-DF2 has dispersion. The cell keeps the untreated lattice, so a modified layer can be strained. Energies have no zero-point, thermal or spin–orbit terms, and none is a barrier. Each slab's energy had a search for lower electronic states, spin-polarised ones included (a lighter one in HSE06). Each gas is the lowest of a few shapes, in each functional's own lowest spin, which needn't be the measured ground state.", "starting_surface": "Ga₄₈N₄₈, over 98.6 Å². The slab was cut from the bulk crystal, with 4 bilayers and a bare, relaxed back. The lowest 2 are held.", "search": "Basin hopping with short anneals, on the learned potentials PET-MAD-XS and PET-MAD-S (1.6), which have no spin, tried 5,779 structures, with the added atoms on the surface, in its bonds and beneath it. From the lowest, 200 more were tried on another learned potential. In at least one round the lowest there didn't count, as part of its layer had come off or stood too high. The lowest structures on like materials, at a lower coverage (repeated at other sites), at a neighbouring coverage (after a further search) and with other added elements were also tried here, first on a learned potential. The surface's own atoms could move, but none was added or lost. A structure didn't count if a molecule had come off, if two like added atoms had bonded, if one lay among the held atoms, or if it stood over 6 Å above the starting top. DFT calculated 17 of them and relaxed 17, with PET-MAD-S choosing the optimiser's steps. The lowest in this cell needn't be the real surface's form, nor one that it can reach.", "known_errors": "This surface's values haven't been checked against measurements. On elemental metals, r²SCAN+rVV10 overbound 14 measured adatoms by a mean 12% of their bonds (0.41 eV), and RPBE erred by 5%. Against nine measured enthalpies of reactions among main-group gases, the bare electronic energies were off by a mean 2% (0.16 eV) in r²SCAN+rVV10, 8% in RPBE, 5% in rev-vdW-DF2 and 2% in HSE06. Against four of tungsten's fluorides, which also lack spin–orbit coupling, r²SCAN+rVV10 overbound by a mean 7% (0.9 eV). Removal energies haven't been checked against measurements, and aren't etch rates. They can jump by several eV between coverages, with how well the hole heals. Of about 1,600 whose remaining atoms another calculation also reached, a fifth were over 10% lower with the rest in its lowest known form. RPBE's removal energies can be far below the others'. In one test each on Si, TiN and HfO₂, relaxing the slabs in RPBE at its own volume raised them by 1, 5 and 19% (up to 0.65 eV), which closed under a fifth of that difference. A second search, twice as hard and from another seed, ended over 0.05 eV a cell above or below the first in 3 of 78 plain overlayers, and in 33 of 76 rebuilt layers. Those 33 differed by a median 3% of the mean reaction energy (0.04 eV), and four by over 10%. On the same structures and one k-point, VASP differed from our DFT code by a mean 0.7% in both 173 reaction energies (0.01 eV) and 100 removal energies (0.03 eV). Lower structures can still have been missed. A rebuilt layer's shift of levels depends on the structure that its search ended in, which all the methods share. In 76 such layers a second search moved it by a mean 22% (0.24 eV) in r²SCAN+rVV10, and by up to 2 eV, with a change of sign. It moved 78 plain overlayers' shifts by a mean 4%, and seven of those by 0.05 to 0.5 eV.", "lowest_structure_in_r²SCAN+rVV10": "Back bonds broken in the cell: 6. Added atoms that lie beneath a neighbour: 0. New bonds among the surface's own atoms: 1 Ga–N and 1 N–N. At least one group is held only by a long bond or hydrogen bond, which the counts of bonds, here and in the removals, can leave out. DFT also reached a lower structure, which doesn't count, as N₂ had come off it. The lowest that doesn't count lies 0.44 eV a cell below this one (3% of the first reaction's size). Formed, and still on the surface: 1 N₂.", "reaction_energies_eV (negative is downhill)": [{"reaction": "1/2 F₂(g) → F(surface)", "mean_from_the_starting_surface": {"r²SCAN+rVV10": -3.4, "RPBE": -3.14, "rev-vdW-DF2": -3.26, "HSE06": -3.28}, "methods_on_its_sign": "they agree", "mean_from_2_to_4_in_the_cell": {"r²SCAN+rVV10": -3.59, "RPBE": -3.63, "rev-vdW-DF2": -3.73, "HSE06": -3.57}}, {"reaction": "F(g) → F(surface)", "mean_from_the_starting_surface": {"r²SCAN+rVV10": -4.26, "RPBE": -4.12, "rev-vdW-DF2": -4.44, "HSE06": -4.06}, "methods_on_its_sign": "they agree"}, {"reaction": "HF(g) → F(surface) + 1/2 H₂(g)", "mean_from_the_starting_surface": {"r²SCAN+rVV10": -0.58, "RPBE": -0.44, "rev-vdW-DF2": -0.55, "HSE06": -0.38}, "methods_on_its_sign": "they agree"}], "taking_off_an_atom": {"about": "The energy to take one atom of the surface into the gas, alone or with ligands from within 5 Å. PET-MAD-S ranked up to 12 unlike atoms that have enough within that reach, mostly with only their own and the nearest others, and DFT relaxed what the easiest of those left behind. That had no further search, so each value is an upper bound on its reaction's energy in this cell. A lone atom was taken from a modified site. Bonds and moves are net changes, since a like atom can drop into the hole. Only these products were tried.", "gave_no_value": ["GaF₃"]}, "the_modified_layer": {"about": "All in r²SCAN+rVV10, as means over each group. For the surface's own atoms, two numbers are the values before and after the modification. Bonds are judged by distance. A back bond joins two of the starting surface's atoms, other than H and terminal groups, and counts as broken once it's 25% longer, its N is within 1.2 Å of another, or another atom has gone into it. ICOHP (more negative for a stronger covalent bond, and not a bond energy) and the bond order ICOBI come from our DFT code's own, still provisional projection, and compare only between bonds of the same elements. Bader's charges are left out where their basins are in doubt. Löwdin's depend on the projection, and show only trends.", "added_atoms": [{"atoms": "2 F, bonded to 2 Ga", "height_over_those_Å": 0.8, "Bader_charge_e": -0.78, "Löwdin_charge_e": -0.41, "F–Ga": {"length_Å": 1.939, "range_Å": [1.87, 2.02], "ICOHP_eV": -4.38, "ICOBI": 0.39}}, {"atoms": "2 F, bonded to 1 Ga", "height_over_those_Å": 1.56, "Bader_charge_e": -0.76, "Löwdin_charge_e": -0.52, "F–Ga": {"length_Å": 1.777, "ICOHP_eV": -6.84, "ICOBI": 0.63}}], "lowest_and_highest_added_atom_over_the_starting_top_Å": [-0.19, 1.7], "mean_distance_to_the_nearest_like_added_atom_Å": {"F": 3.19}, "the_surface's_atoms": [{"atoms": "4 Ga, bonded to 1 F of the added atoms", "rise_Å": 0.13, "Bader_charge_e": [1.62, 1.75], "change_of_Löwdin_charge_e": 0.1, "back_bonds_an_atom": {"before": 3.5, "kept": 3.0, "broken": 0.5}, "kept_back_bonds": {"to": "N", "length_Å": [1.909, 1.923], "ICOHP_eV": [-6.12, -5.93], "ICOBI": [0.744, 0.699]}}, {"atoms": "1 Ga, bonded to 2 F of the added atoms", "rise_Å": -0.22, "Bader_charge_e": [1.68, 1.84], "change_of_Löwdin_charge_e": 0.23, "back_bonds_an_atom": {"before": 4.0, "kept": 2.0, "broken": 2.0}, "kept_back_bonds": {"to": "N", "length_Å": [1.987, 1.879], "ICOHP_eV": [-4.98, -6.46], "ICOBI": [0.573, 0.766]}}], "broken_back_bonds_in_the_cell": 6}, "levels_eV": {"about": "The edges are the highest filled and lowest empty levels on the mesh, from the vacuum over the top face. The whole slab's are often states of its untreated back, so the upper half's take only levels with a third or more of their weight above about the starting slab's middle, and can jump by 1 eV or more as a level crosses that share. They are a thin slab's, which may be surface states, and aren't the bulk's ionisation energy or electron affinity.", "edges": {"r²SCAN+rVV10": {"before": {"whole_slab": [-5.87, -3.91], "upper_half": [-5.87, -3.91]}, "after": {"whole_slab": [-5.64, -4.66], "upper_half": [-5.64, -4.66]}}, "HSE06": {"before": {"whole_slab": [-6.27, -3.46], "upper_half": [-6.27, -3.46]}, "after": {"whole_slab": [-5.84, -4.34], "upper_half": [-5.84, -3.64]}}}, "rise_of_the_vacuum_level_over_the_held_atoms'_potential": {"r²SCAN+rVV10": 0.92, "RPBE": 0.89, "rev-vdW-DF2": 0.8, "HSE06": 1.05}}, "other_structures": {"others_that_r²SCAN+rVV10_relaxed_to_within_0.01_to_0.2_eV_a_cell": 1, "some_with_other_sites_or_bonds (which needn't be the next lowest)": [{"r²SCAN+rVV10_energy_above_this_one_eV_a_cell": 0.4, "added_atoms": "3 F bonded to 1 Ga; 1 F bonded to 2 Ga. Broken bonds of the surface's own: 4. New ones: 4."}, {"r²SCAN+rVV10_energy_above_this_one_eV_a_cell": 1.23, "added_atoms": "3 F bonded to 1 Ga; 1 F bonded to 2 Ga. Broken bonds of the surface's own: 5. New ones: 4."}, {"r²SCAN+rVV10_energy_above_this_one_eV_a_cell": 1.33, "added_atoms": "3 F bonded to 2 Ga; 1 F bonded to 1 Ga. Broken bonds of the surface's own: 5. New ones: 2."}]}, "structure": {"about": "Relaxed in r²SCAN+rVV10, in Cartesian Å, and without its 48 deepest atoms.", "cell": [[10.845, 0.0, 0.0], [-4.937, 9.095, 0.0], [0.0, 0.0, 29.0]], "added": ["F 8.81 1.15 12.83", "F 0.59 8.27 12.74", "F -0.77 4.86 11.01", "F 1.89 6.36 10.94"], "others": ["N 0.09 2.78 14.26", "N 0.28 2.66 13.19", "Ga 3.22 4.14 11.76", "Ga 5.40 0.09 11.23", "Ga 8.19 1.60 11.23", "N 7.32 3.25 11.15", "N 4.81 7.69 11.13", "N 4.53 1.73 11.12", "Ga 0.58 2.25 11.08", "N 1.59 0.39 11.03", "Ga -2.45 7.86 10.92", "Ga 5.65 6.10 10.90", "Ga 5.65 3.01 10.32", "N 7.12 0.21 10.30", "N -3.37 6.31 10.29", "N 1.93 3.24 10.28", "Ga 3.18 7.69 10.25", "N 4.65 4.68 10.25", "N -0.68 7.83 10.24", "N 9.89 1.65 10.23", "Ga 8.24 4.52 10.23", "Ga 5.80 8.98 10.21", "Ga 2.96 1.56 10.17", "Ga 0.22 6.19 10.12", "Ga 1.57 3.79 8.47", "Ga 4.32 5.28 8.44", "Ga 6.81 0.78 8.44", "N 3.40 7.02 8.42", "N 0.62 5.51 8.41", "Ga -1.24 2.29 8.41", "N -2.15 4.02 8.41", "N 5.89 2.48 8.38", "N 6.20 8.52 8.35", "Ga -0.91 8.38 8.34", "Ga 7.13 6.83 8.34", "N 3.10 0.97 8.32", "Ga 6.97 3.79 7.50", "N 8.51 0.97 7.49", "N 0.46 2.50 7.49", "N 6.03 5.50 7.49", "N 0.80 8.54 7.49", "Ga 1.38 0.78 7.49", "Ga 1.73 6.83 7.49", "N 3.23 4.00 7.48", "Ga 4.49 8.34 7.48", "Ga 4.21 2.30 7.48", "N -2.00 7.02 7.48", "Ga -1.08 5.31 7.47"]}, "run_times": ["r²SCAN+rVV10 relaxation of the starting surface in our DFT code, with other functionals' single points (96 atoms): 776 s on 16 vCPUs (AMD EPYC).", "r²SCAN+rVV10 relaxations of a gas in our DFT code, with other functionals' single points, 4 runs (1 to 2 atoms): 29 to 1,851 s each on 8 vCPUs (AMD EPYC).", "relaxations with the treatment undone, on the learned potential PET-MAD-S (1.6): 23 s on 16 vCPUs (AMD EPYC 9755).", "HSE06 single points in our DFT code, from r²SCAN+rVV10's states, 2 runs (96 to 100 atoms): 29 to 47 s each on one H100.", "basin hopping on the learned potentials PET-MAD-XS and PET-MAD-S (1.6), 5 runs (100 atoms): 715 to 1,202 s each on 16 vCPUs (AMD EPYC, Intel Xeon).", "random changes to structures, with no calculation: 11 s on 4 vCPUs (AMD EPYC).", "relaxations with a learned potential, and not DFT, 6 runs (100 atoms): 2 to 40 s each on one shared H100.", "r²SCAN+rVV10 relaxations of a coverage's candidates in our DFT code, with other functionals' single points, 4 runs (100 atoms): 729 to 6,561 s each on 16 vCPUs (AMD EPYC, AMD EPYC 9755, Intel Xeon).", "a look for atoms to remove, on the learned potential PET-MAD-S (1.6): 41 s on 16 vCPUs (AMD EPYC).", "r²SCAN+rVV10 relaxations of the surfaces that products leave behind, in our DFT code, with other functionals' single points (96 atoms): 344 s on 16 vCPUs (AMD EPYC)."]}